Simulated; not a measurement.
{"formula": "CaAu6Zn3", "space_group": "P1", "property": "plasma frequency and Fermi velocity", "method": {"name": "r²SCAN", "program": "The DFT code and BoltzTraP2 26.3.1", "known_error": "In our tests on 28 metals, its plasma frequencies missed the measured ones by 13% in the median and were mostly too high, most of all in the magnets Fe and FeSn, at 1.7 and 2.6 times the measured."}, "notes": ["BoltzTraP2 interpolated the bands from 13613 irreducible k-points. The sums over the Fermi surface are at 300 K, without spin–orbit coupling. The plasma frequency is Drude's, unscreened. All electrons are taken to have one mean free path λ, which isn't calculated. Correlations that make electrons heavier are left out."], "structure": {"cell": {"a": 5.636, "b": 5.691, "c": 7.425, "alpha": 67.7, "beta": 67.75, "gamma": 60.2}, "sites": [["Ca", "1a", 0, 0, 0], ["Au", "1a", 0.0734, 0.5697, 0.7861], ["Au", "1a", 0.3222, 0.8688, 0.401], ["Au", "1a", 0.4047, 0.3255, 0.4038], ["Au", "1a", 0.5691, 0.5681, 0.7884], ["Au", "1a", 0.5682, 0.0733, 0.789], ["Au", "1a", 0.8659, 0.4062, 0.4043], ["Zn", "1a", 0.2985, 0.3016, 0.0993], ["Zn", "1a", 0.6344, 0.6344, 0.097], ["Zn", "1a", 0.8381, 0.8447, 0.4711]], "relaxed_in": "r²SCAN", "starting_structure": "a calculated one from the Alexandria database"}, "values": {"plasma_frequency_eV": 4.58, "rms_fermi_velocity_1e5_m_per_s": 6.31, "resistivity_times_mean_free_path_1e-16_ohm_m2": 16.9, "lowest_plasma_frequency_eV": 4.39, "highest_plasma_frequency_eV": 4.75, "resistivity_times_mean_free_path_along_best_axis_1e-16_ohm_m2": 16.6, "resistivity_times_mean_free_path_along_worst_axis_1e-16_ohm_m2": 17.2}, "ground_state": {"method": "r²SCAN", "program": "dft", "energy_above_hull_meV_per_atom": 77, "magnetic_order": "none"}, "notes_on_the_results": {"notes": ["The plasma frequency is 4.75 eV at 3° from the normal to the ab plane, 4.61 at 17° from the normal to the ac plane and 4.39 at 10° from a, with a root mean square of 4.58. On their own k-mesh, these sums have 0.38 states per eV and atom at the Fermi level.", "The resistivity times λ is 16.6 × 10⁻¹⁶ Ω m² at 5° from [11−1], 16.9 at 15° from [1−1−1] and 17.2 at 12° from [1−11], with a harmonic mean of 16.9.", "The remaining notes are on the crystal's structure and ground state.", "The crystal's structure is within 0.1 Å of space group R3."]}, "run_times": {"this_property": ["r²SCAN single point with band energies, 23 runs (10 atoms, 280 k-points): from 23 s (bands at 218 k-points) to 1.9 min (bands at 1,238 k-points) on 16 vCPUs, summing to 22 min.", "BoltzTraP2, band interpolation and Boltzmann transport, 3 runs (10 atoms, 4 bands): from 6 s (218 irreducible k-points) to 14 s (1,586 irreducible k-points) on 4 vCPUs, summing to 27 s.", "BoltzTraP2, band interpolation and Boltzmann transport, 2 runs (10 atoms, 4 bands): 74 s (4,762 irreducible k-points) and 9.6 min (13,613 irreducible k-points) on 32 vCPUs.", "Together these used 12 vCPU-hours."]}}